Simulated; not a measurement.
{"formula": "AlPO4·2H2O", "space_group": "P2_1/c", "property": "band gap", "method": {"name": "HSE06, without phonons or spin–orbit coupling, but for the values that name the coupling", "program": "dft"}, "structure": {"cell": {"a": 5.167, "b": 9.56, "c": 9.816, "beta": 121}, "sites": [["Al", "4e", 0.102, 0.1769, 0.1971], ["H", "4e", 0.1158, 0.04, 0.7721], ["H", "4e", 0.2944, 0.1657, 0.5004], ["H", "4e", 0.394, 0.5638, 0.322], ["H", "4e", 0.4364, 0.6698, 0.0292], ["P", "4e", 0.2733, 0.6446, 0.682], ["O", "4e", 0.09, 0.6754, 0.7625], ["O", "4e", 0.1296, 0.7163, 0.5193], ["O", "4e", 0.189, 0.557, 0.3044], ["O", "4e", 0.2837, 0.0155, 0.1674], ["O", "4e", 0.3522, 0.1422, 0.4228], ["O", "4e", 0.4053, 0.2027, 0.7124]], "relaxed_in": "r²SCAN", "starting_structure": "a measured one from the Crystallography Open Database"}, "values": {"band_gap_eV": 7.61, "gap_type": "direct", "valence_top_at": "Γ", "conduction_bottom_at": "Γ", "least_direct_gap_eV": 7.61, "band_gap_with_spin_orbit_eV": 7.61}, "ground_state": {"method": "r²SCAN", "program": "dft", "energy_above_hull_meV_per_atom": 0, "band_gap_eV": 6.39, "magnetic_order": "none"}, "notes_on_the_results": {"notes": ["Spin–orbit coupling doesn't change the gap in r²SCAN on this structure, and so is taken not to change HSE06's."], "on_the_method": {"known_error": "In our tests on 19 crystals other than halides to which it gave over 6 eV, HSE06 missed the measured gap, mostly an edge of absorption, by 0.65 eV on average, and was usually too narrow."}}, "run_times": {"this_property": ["HSE06 single point with band energies (48 atoms, 12 k-points, bands at 4 k-points): 35 s on 16 vCPUs (AMD EPYC).", "r²SCAN+SOC single point with band energies (48 atoms, 24 k-points, with a search for the band edges over many further k-points): 28 s on 16 vCPUs (AMD EPYC).", "Together these used 17 vCPU-minutes.", "Of these, the runs added for a study of the band edges with spin–orbit coupling (methods run: r²SCAN+SOC) used 7.5 vCPU-minutes.", "A calculation may also rest on runs that weren't added for it."]}}